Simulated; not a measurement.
{"formula": "CuCo(PO4)2", "space_group": "P2_1/m", "property": "refractive index and optical absorption", "method": {"name": "r²SCAN+U by independent particles, moved to HSE06's gap, without excitons, local fields, phonons or spin–orbit coupling", "program": "dft", "known_error": "We have no test on magnets, and in our tests on 54 other crystals with direct gaps over 1.2 eV, it missed the refractive index measured below the gap by 3% on average."}, "notes": ["HSE06 can hold up moments and open a false gap in a compound that is really a metal, as many with one d electron or a mixed valence are.", "The onsets share the error of HSE06's gap. In our tests on 44 magnetic insulators of 3d metals, HSE06 missed the measured gap, mostly an edge of absorption, by 0.7 eV on average, and was usually too wide.", "The remaining notes are on the crystal's structure and ground state.", "r²SCAN binds monovalent Cu in oxides too weakly against divalent Cu and the metal, by about 0.1 eV for each Cu atom in our test against measurement. So it makes Cu₂O unstable against CuO and Cu, though the real one is stable.", "In our tests on oxides, the gap in r²SCAN with a U missed measured ones by 0.5 eV on average, and was about as often too wide as too narrow.", "r²SCAN+U can choose the wrong magnetic order, or give one to a crystal that really has none."], "caution": "Some of these results are doubtful; see the notes after them.", "values": {"refractive_index_at_long_wavelengths": 2.31, "electronic_permittivity": 5.34, "refractive_index_at_589_nm": 2.54, "refractive_index_at_589_nm_by_polarisation": {"at 24° from a": 1.89, "along b": 2.28, "at 30° from c": 3.25}, "birefringence_at_long_wavelengths": 0.72, "birefringence_at_589_nm": 1.361, "abbe_number": null, "onset_of_direct_absorption_at_1_per_μm_eV": 1.37, "onset_above_band_gap_eV": 0.0, "onset_of_direct_absorption_at_10_per_μm_eV": 1.81, "direct_absorption_at_589_nm_per_μm": 8.7, "efficiency_of_an_ideal_solar_cell_0.5_μm_thick_by_direct_absorption_percent": 33.5}, "structure": {"cell": {"a": 4.891, "b": 5.855, "c": 10.018, "beta": 95.84}, "sites": [["Cu", "2e", 0.1442, 0.25, 0.1925], ["Co", "2e", 0.4416, 0.25, 0.7055], ["P", "2e", 0.6059, 0.25, 0.4005], ["P", "2e", 0.9538, 0.25, 0.8917], ["O", "2e", 0.2533, 0.25, 0.8732], ["O", "2e", 0.2889, 0.25, 0.3652], ["O", "2e", 0.6562, 0.25, 0.552], ["O", "2e", 0.9056, 0.25, 0.041], ["O", "4f", 0.2233, 0.5554, 0.1816], ["O", "4f", 0.2716, 0.5369, 0.6623]], "relaxed_in": "r²SCAN+U (U = 2.3 eV on Co)", "starting_structure": "a calculated one from the Alexandria database"}, "ground_state": {"method": "r²SCAN+U", "program": "dft", "energy_above_hull_meV_per_atom": 77, "magnetic_order": "antiferromagnetic", "kind_of_order_is_decided_in_this_method": false}, "notes_on_the_results": {"notes": ["Every transition is moved up by 0.98 eV, which makes the least direct gap 1.37 eV, as in HSE06. That is also its band gap.", "The transition across r²SCAN+U's least direct gap is weak: its Kane energy 2|p|²/m is 0.04 eV, as a mean over polarisations. No transition at that point up to 3.0 eV higher has a mean Kane energy of 1 eV.", "Some polarisation reaches 1 per μm at 1.37 eV, and at 1.52 eV all of them do, a spread of 0.15 eV. The first polarisation lies at 9° from b and the last at 27° from a, 88° apart.", "Up to 8 eV, the mean ε₂, smoothed, has a peak of 5.8 at 3.2 eV.", "Light of 589 nm lies above the direct gap, so the index there is the real part of a complex one, which we haven't tested and which can change fast with the wavelength. The mean index doesn't rise from 656 nm to 486, where it is 2.52 and 2.44, so it has no Abbe number.", "Sunlight (AM1.5G) offers 34.0 mA/cm² above the band gap of 1.37 eV, of which a film 500 nm thick on a mirror, with no reflection at its front, absorbs 33.9. With only the radiative loss of a perfect absorber with that gap, a film's efficiency would be 33.5%. That is as uncertain as the absorption near the edge.", "The shift exceeds the gap that it corrects, so the strength of the absorption near the edge is uncertain. Where that absorption is strong, the index is uncertain too, even at long wavelengths. In a magnet one shift for all transitions is crude, and those within an ion's own shell, which colour many such crystals, are missing."]}, "run_times": {"this_property": ["HSE06 single point with band energies (48 atoms, 16 k-points, bands at 6 k-points, spin-polarised): 2.6 min on 32 vCPUs (AMD EPYC).", "r²SCAN+U single point with independent-particle optics, 2 runs (48 atoms, 75 k-points, spin-polarised): 4.5 min (1 k-point for the optics, 74 empty bands) and 1.7 h (149 empty bands) on 16 vCPUs (AMD EPYC).", "Together these used 30 vCPU-hours."]}}